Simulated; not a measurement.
{"formula": "NaNpH2Cl8", "space_group": "P-1", "property": "electric field gradients and quadrupole couplings", "method": {"name": "r²SCAN+rVV10", "program": "dft", "known_error": "In our tests on 74 crystals, none a known magnet or with a U, 83 quadrupole couplings lay typically 10% from the measured ones, but small ones can be far off, and in four salts with nearly degenerate d orbitals Fe's Mössbauer splittings were mostly 1.6 to 3 times too large."}, "notes": ["The gradients are for atoms at rest. Vzz is the tensor's principal value of largest size. A coupling is the size of eQVzz/h, for the isotope's tabulated quadrupole moment Q (Stone, IAEA, INDC(NDS)-0833, 2021). A site's number counts its element's sites in the structure's order.", "Spin–orbit coupling is left out, which can move the gradients at and beside Np. In our tests it moved some heavy elements' by next to nothing, and Bi's in Bi₂Se₃ by over half.", "The gradients are those of the magnetic state, whose order, uneven filling of the orbitals or slight distortion can give a site a gradient or an asymmetry that the structure's symmetry forbids. Where it makes a site's atoms differ, the largest is given. An NQR line leaves out the hyperfine field of that order, which would split it.", "Our tests had no ²H.", "The remaining notes are on the crystal's structure and ground state.", "The crystal's structure is within 0.1 Å of space group C2/m.", "A partly filled 5f shell has several states in r²SCAN, and a calculation can end in one that is up to 0.1 eV per atom above the lowest, with another gap and another ranking of the magnetic orders.", "The ground state's moments on neptunium are the spins alone, without the orbital moments that spin–orbit coupling brings. The real moments on neptunium, and their order, may be quite different, or they may vanish.", "r²SCAN puts the filled 5f levels of neptunium too high and the empty ones too low, so the real gap may be much wider than r²SCAN's, as it was by 1.5 to 2 eV in our tests of three dioxides.", "With spin–orbit coupling a gap in r²SCAN+rVV10 is usually too narrow, so it needn't be nearer the real one than the gap without.", "r²SCAN+rVV10 can choose the wrong magnetic order, or give one to a crystal that really has none."], "caution": "The crystal's structure or ground state is in some doubt; see the notes after the results.", "values": {"sites": {"Na": {"Vzz_1e21_V_per_m2": -0.2, "asymmetry": 0.38, "isotope": "23Na", "quadrupole_coupling_size_MHz": 0.504, "highest_NQR_line_MHz": 0.258}, "Np": {"Vzz_1e21_V_per_m2": null}, "H": {"Vzz_1e21_V_per_m2": 2.38, "asymmetry": 0.02, "isotope": "2H", "quadrupole_coupling_size_MHz": 0.165, "highest_NQR_line_MHz": 0.124}, "Cl1": {"Vzz_1e21_V_per_m2": 5.63, "asymmetry": 0.48, "Vzz_axis": "towards a neighbouring Np", "isotope": "35Cl", "quadrupole_coupling_size_MHz": 11.1, "highest_NQR_line_MHz": 5.77}, "Cl2": {"Vzz_1e21_V_per_m2": 5.62, "asymmetry": 0.52, "Vzz_axis": "towards a neighbouring Np", "isotope": "35Cl", "quadrupole_coupling_size_MHz": 11.1, "highest_NQR_line_MHz": 5.79}, "Cl3": {"Vzz_1e21_V_per_m2": 5.94, "asymmetry": 0.29, "Vzz_axis": "towards a neighbouring Np", "isotope": "35Cl", "quadrupole_coupling_size_MHz": 11.7, "highest_NQR_line_MHz": 5.95}, "Cl4": {"Vzz_1e21_V_per_m2": 30.4, "asymmetry": 0.13, "Vzz_axis": "along c (towards a neighbouring H)", "isotope": "35Cl", "quadrupole_coupling_size_MHz": 60.1, "highest_NQR_line_MHz": 30.1}}}, "structure": {"cell": {"a": 6.292, "b": 6.329, "c": 7.856, "alpha": 89.39, "beta": 89.36, "gamma": 73.65}, "sites": [["Na", "1a", 0, 0, 0], ["Np", "1b", 0, 0, 0.5], ["H", "2i", 0.2852, 0.2834, 0.1767], ["Cl", "2i", 0.2345, 0.7631, 0.2709], ["Cl", "2i", 0.2346, 0.7627, 0.729], ["Cl", "2i", 0.2462, 0.2474, 0.4913], ["Cl", "2i", 0.28, 0.2775, 0.0121]], "relaxed_in": "r²SCAN+rVV10", "starting_structure": "a calculated one from the Alexandria database"}, "ground_state": {"method": "r²SCAN+rVV10", "program": "dft", "energy_above_hull_meV_per_atom": 15, "magnetic_order": "ferromagnetic", "kind_of_order_is_decided_in_this_method": false}, "notes_on_the_results": {"notes": ["In 10²¹ V/m², Vzz comes out as +12.4 (asymmetry 0.29) at Np. That isn't given as a value, since the f shell may be partly filled, and this calculation can't be relied on for which of its orbitals are filled.", "By Löwdin's projections, Cl1's p orbital along the axis of Vzz holds 1.68 electrons, and the two across it 1.82 each on average; Cl3's p orbital along the axis of Vzz holds 1.65 electrons, and the two across it 1.79 each on average; Cl4's p orbital along the axis of Vzz holds 1.39 electrons, and the two across it 1.97 each on average. These counts move charge from anions to cations, so they compare only between sites with like neighbours, and to about 0.03 electron. In our tests such counts followed large changes of a gradient, but not always those of about 10%.", "The remaining notes are on the crystal's structure and ground state.", "The crystal's relaxation moved far from the starting structure.", "The magnetic order is undecided, since the lowest states are too close to rank with confidence.", "The gap depends on the order: in r²SCAN+rVV10 and on the same k-points, another state, with opposed spins and no net moment, has a gap that is 0.07 eV wider."]}, "run_times": {"this_property": ["r²SCAN+rVV10 single point with electric field gradients (12 atoms, 144 k-points, spin-polarised): 72 s on 16 vCPUs (Intel Xeon).", "r²SCAN+rVV10 single point (12 atoms, 144 k-points, spin-polarised): 52 s on 16 vCPUs (AMD EPYC).", "Together these used 33 vCPU-minutes."]}}